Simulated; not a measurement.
{"formula": "MgTi2Ir5B2", "space_group": "P4/mbm", "property": "relaxed structure and formation energy", "method": {"name": "r²SCAN", "program": "our DFT code", "known_error": "On alloys and other crystals with few anions or none in our tests, it missed measured formation enthalpies by 0.05 eV per atom and volumes by 1.5% on average. Its competing phases and elements may have used any of our builds. Put on one zero, their energies agreed within 0.13 meV per atom in nine of ten, but about one magnetic run in fifty ended in another state."}, "notes": ["A learned potential took the relaxation's first steps, and DFT finished it. No distortion of lower symmetry was looked for, except any that an order of spins or orbitals brings, so the crystal may be unstable against one.", "The values with spin–orbit coupling rest on a further run, with no atom moved and the spins started along c. All the others leave it out. In our tests on six compounds, our DFT code and VASP differed by 0.01 eV per atom on average in the coupling's effect on the formation energy.", "The hull is built from a list of measured and predicted phases of these elements, in the same method. Most of those were relaxed by a learned potential and then loosely by DFT, which in a few left the potential's cell as it was.", "In our tests the cohesive energies of 22 transition metals missed by 0.4 eV per atom on average, and a compound carries its elements' errors in proportion.", "The states at the Fermi level are averaged over about 0.1 eV.", "A label such as Ir1 counts that element's sites, in the structure's order.", "Our list of phases has no other structure of this formula, so none was compared."], "caution": "Some of these results are doubtful; see the notes after them.", "structure": {"cell": {"a": 9.335, "c": 2.972}, "sites": [["Mg", "2a", 0, 0, 0], ["Ti", "4g", 0.1773, 0.6773, 0], ["Ir", "2c", 0, 0.5, 0.5], ["Ir", "8j", 0.0711, 0.2181, 0.5], ["B", "4g", 0.3748, 0.8748, 0]], "relaxed_in": "r²SCAN", "before_relaxation": {"source": "a calculated one from the Alexandria database", "space_group": "P4/mbm", "cell": {"a": 9.39, "c": 2.999}, "sites": [["Mg", "2a", 0, 0, 0], ["Ti", "4g", 0.1772, 0.6772, 0], ["Ir", "2c", 0, 0.5, 0.5], ["Ir", "8j", 0.0708, 0.2182, 0.5], ["B", "4g", 0.3748, 0.8748, 0]]}}, "values": {"formation_energy_eV_per_atom": -0.726, "energy_above_hull_meV_per_atom": 76, "cohesive_energy_eV_per_atom": 6.63, "band_gap_eV": 0.0, "states_at_fermi_level_per_eV_per_atom": 0.17, "unenhanced_sommerfeld_coefficient_mJ_per_K2_per_mol_of_atoms": 0.39, "density_g_per_cm3": 14.14, "volume_Å3_per_atom": 12.95, "magnetic_order": "antiferromagnetic", "kind_of_order_is_decided_in_this_method": false, "net_moment_μB_per_formula_unit": 0.0, "formation_energy_with_spin_orbit_eV_per_atom": -0.706, "band_gap_with_spin_orbit_eV": 0.0, "states_at_fermi_level_with_spin_orbit_per_eV_per_atom": 0.19, "dimensions_of_bonding": 3, "is_polar": false, "nearest_neighbours_Å": {"Ir–B": 2.15, "Mg–Ir": 2.61, "Ti–B": 2.61}, "neighbours": {"Mg": "8 Ir at 2.61 Å and 2 Mg at 2.97 Å", "Ti": "3 B (1 at 2.61 and 2 at 2.87 Å), 10 Ir (2 at 2.77, 4 at 2.81 and 4 at 2.92 Å) and 2 Ti at 2.97 Å", "Ir1": "4 B at 2.22 Å, 6 Ir (4 at 2.71 and 2 at 2.97 Å) and 4 Ti at 2.77 Å", "Ir2": "2 B at 2.15 Å (88° apart), 2 Mg at 2.61 Å, 6 Ir at 2.71 to 3.03 Å and 4 Ti (2 at 2.81 and 2 at 2.92 Å)", "B": "6 Ir (4 at 2.15 and 2 at 2.22 Å) and 3 Ti (1 at 2.61 and 2 at 2.87 Å)"}, "shortest_distances_of_other_pairs_Å": {"Mg–Ti": 3.44}, "lowest_mixture_of_other_formulas": [{"formula": "Ti4Ir12B", "space_group": "P4/mmm", "share_of_atoms": 0.554, "formation_energy_eV_per_atom": -0.791, "structure_is_from": "our own calculations"}, {"formula": "Mg2Ir2B", "space_group": "Immm", "share_of_atoms": 0.228, "formation_energy_eV_per_atom": -0.568, "structure_is_by_analogy": true}, {"formula": "TiB2", "space_group": "P6/mmm", "share_of_atoms": 0.183, "formation_energy_eV_per_atom": -1.115, "structure_is_from": "the Materials Project"}, {"formula": "MgTiIr2", "space_group": "Fm-3m", "share_of_atoms": 0.035, "formation_energy_eV_per_atom": -0.861, "structure_is_from": "the Materials Project"}], "energy_above_that_mixture_meV_per_atom": 76}, "notes_on_the_results": {"notes": ["The formation energy is relative to hcp Mg, ω-Ti (lower in r²SCAN than its usual form), fcc Ir and α-rhombohedral B.", "The magnetic order is undecided, since the lowest states are too close to rank with confidence. DFT often gives a metal weak moments that the real one lacks, so this one's may not be real.", "Its electrons could fill whole bands, but these overlap the next by at least 1.39 eV."]}, "run_times": {"relaxation_and_ground_state": ["The learned potential PET-MAD, first guess at the structure, which DFT may not use (20 atoms): 15 s on 4 vCPUs (AMD EPYC).", "Our DFT code, r²SCAN single point, 4 runs (20 atoms): from 25 s (126 k-points, light settings) to 49 s (126 k-points, spin-polarised, light settings) on 4 vCPUs (Intel Xeon), summing to 2.5 min.", "Our DFT code, r²SCAN single point, 12 runs (spin-polarised): from 9 s (20 atoms, 126 k-points, light settings) to 2.2 min (40 atoms, 81 k-points, light settings) on 16 vCPUs, summing to 9.7 min.", "Our DFT code, r²SCAN relaxation, 3 runs (spin-polarised): from 17 s (20 atoms, 144 k-points, 6 steps) to 3.0 min (20 atoms, 352 k-points, 4 steps) on 16 vCPUs, summing to 5.8 min.", "Our DFT code, r²SCAN single point, 4 runs (40 atoms, spin-polarised, light settings): from 24 s (81 k-points) to 76 s (72 k-points) on 16 vCPUs, summing to 3.3 min.", "Our DFT code, r²SCAN single point with band energies (40 atoms, 176 k-points, bands at 81 k-points, spin-polarised): 1.8 min on 16 vCPUs (Intel Xeon).", "Our DFT code, r²SCAN single point with density of states (40 atoms, 48 k-points, 384-point k-mesh for the density of states, spin-polarised): 54 s on 16 vCPUs (Intel Xeon).", "Our DFT code, r²SCAN+SOC single point with density of states (40 atoms, 48 k-points, 384-point k-mesh for the density of states): 5.7 min on 16 vCPUs (Intel Xeon).", "Together these used 7.5 vCPU-hours."]}}